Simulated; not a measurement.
{"material": "ErH₂ on Si(111)", "family": "metallic compounds on silicon and germanium", "design": {"semiconductor": "Si", "face": "(111)", "contact": "ErH2"}, "name": "ErH₂ on Si(111)", "semiconductor": "Si", "semiconductor_face": "(111)", "contact": "ErH2", "contact_structure": "relaxed from COD 9009012", "contact_space_group": "Fm-3m", "spin": "none, so any magnetic order is left out", "terminating_element": null, "segregated_element": null, "method": "Periodic cells of alternating semiconductor and contact, each with two interfaces and its own orientation of the contact, which takes the strain. The learned potential PET-MAD chose each cell's endings and arrangement. Our DFT code then relaxed all but the semiconductor's middle in r²SCAN (PAW, 480 eV). A barrier joins r²SCAN's Fermi level to the bulk's HSE06 band edges through the electrostatic potential in that middle, with spin–orbit coupling in the valence edge. It and the interface energy are means of the cell's two interfaces. The interface energy is against the bulk semiconductor and the strained contact, whose strain energy is the learned potential's, at the chemical potentials given, which are in the middle of any range that is left free, and against the pure element for any added atoms. That with no reservoir has each cell at the potentials that favour it least, of those that the two crystals allow. A relaxation has settled once its forces are under 0.12 eV/Å and the next step promises under 0.03 eV, or once they are under 0.35 eV/Å and two steps have gained under 0.03 eV.", "check_against_measurements": {"summary": "This method failed its comparison with measurements on such contacts. Against published barriers of 12 compound contacts on Si and Ge, half of them sputtered nitrides and most with one reading, it was 0.30 eV off (root mean square). The difference between two contacts was 0.36 eV off, which is worse than the 0.26 eV of predicting none, and had the right sign in only 7 of 18 pairs that differ by 0.2 eV or more. Three of the nitrides, including the worst miss, had an amorphous layer at the interface, which the calculation lacks, but it fails without them too. SiGe and interface energies are unchecked. So these values are this method's, and aren't known to be a real contact's.", "properties": {}}, "known_limit": "Where our DFT code holds a lanthanide's 4f shell in the core, it uses pslibrary's PAW files with an added f projector. That projector was set by agreement with VASP, so a repeat in VASP isn't wholly independent.", "notes": ["the 4f electrons of Er are held in the core, as for a trivalent atom", "every interface is clean and at 0 K; the search lets the outer 3 to 4 Å of each crystal mix, which for a reactive metal can take up most or all of the contact, as that may be only 11 Å thick", "the search is short and can miss the lowest arrangement, and the barriers have no image lowering or band bending", "the k-mesh is shifted to leave out the zone's centre, so states at a band's very edge aren't sampled; a negative barrier means that the Fermi level lies in the band, and its size is rough", "VASP supplied the band edges' small steps from the k-mesh to the true extrema, and the spin–orbit shift", "the learned potential was given Y in place of Er"], "caution": "Some of these results are doubtful; see the notes after them.", "electron_barrier_eV": 0.2, "hole_barrier_eV": 0.92, "hse06_band_gap_eV": 1.12, "interface_energy_J_per_m2": 0.29, "interface_energy_with_no_reservoir_J_per_m2": 0.67, "values_are": "means over the cells", "cells_without_a_result": 0, "barrier_standard_error_eV": 0.14, "barrier_standard_error_is": "from these cells' scatter", "chemical_potentials_against_the_elements_eV": {"Si": 0.0, "Er": -1.21, "H": -0.61}, "cells": [{"contact_face": "(111)", "contact_strains_percent": [6.7, 6.7], "area_angstrom2": 38.4, "formula": "H24Er15Si48", "electron_barrier_eV": 0.05, "hole_barrier_eV": 1.07, "interface_energy_J_per_m2": 0.24, "k_mesh": [6, 6, 1], "largest_force_eV_per_angstrom": 0.055, "relaxation_settled": true, "thickest_mixed_layer_angstrom": 0.0, "contact_atoms": 39, "contact_atoms_over_3.6_angstrom_from_the_semiconductors": 27, "structure_from_the_learned_potential": {"lattice_angstrom": [[0.0, 6.662, 0.0], [-5.77, -3.331, 0.0], [-1.966, -1.115, 39.018]], "species": ["Er", "Er", "Er", "H", "H", "H", "H", "H", "H", "Er", "Er", "Er", "Si", "Si", "Si", "Si", "Si", "Si", "Si", "Si", "Si", "Si", "Si", "Si", "Si", "Si", "Si", "Si", "Si", "Si", "Si", "Si", "Si", "Si", "Si", "Si", "Si", "Si", "Si", "Si", "Si", "Si", "Si", "Si", "Si", "Si", "Si", "Si", "Si", "Si", "Si", "Si", "Si", "Si", "Si", "Si", "Si", "Si", "Si", "Si", "Er", "Er", "Er", "H", "H", "H", "H", "H", "H", "Er", "Er", "Er", "H", "H", "H", "H", "H", "H", "Er", "Er", "Er", "H", "H", "H", "H", "H", "H"], "cartesian_positions_angstrom": [[-3.831, 4.439, -16.514], [-1.908, 1.108, -16.514], [-5.755, 1.108, -16.514], [-5.756, 3.332, -15.81], [-3.832, 0.001, -15.81], [-1.909, 3.332, -15.81], [-5.762, 1.111, -14.243], [-3.838, 4.442, -14.243], [-1.915, 1.111, -14.243], [-5.761, 3.331, -13.583], [-3.838, -0.0, -13.583], [-1.915, 3.331, -13.583], [-5.757, -1.112, -11.489], [-3.834, 2.22, -11.488], [-1.91, 5.55, -11.489], [-5.756, 3.331, -10.58], [-3.833, -0.0, -10.58], [-1.91, 3.33, -10.581], [-5.765, 3.333, -8.24], [-3.841, 0.003, -8.24], [-1.919, 3.333, -8.24], [-3.842, 4.444, -7.463], [-1.918, 1.112, -7.462], [-5.765, 1.112, -7.462], [-1.923, 1.11, -5.104], [-3.846, -2.221, -5.104], [0.0, 4.442, -5.104], [0.0, 2.221, -4.318], [-1.923, -1.11, -4.318], [-3.846, 2.221, -4.318], [0.0, 2.221, -1.963], [-1.923, -1.11, -1.963], [-3.846, 2.221, -1.963], [-3.846, 0.0, -1.178], [0.0, 6.662, -1.178], [-1.923, 3.331, -1.178], [-3.846, 0.0, 1.178], [0.0, 6.662, 1.178], [-1.923, 3.331, 1.178], [-1.923, 1.11, 1.963], [-3.846, -2.221, 1.963], [0.0, 4.442, 1.963], [-1.923, 1.11, 4.318], [-3.846, -2.221, 4.318], [0.0, 4.442, 4.318], [0.0, 2.221, 5.104], [-1.923, -1.11, 5.104], [-3.846, 2.221, 5.104], [-3.853, 2.219, 7.463], [-5.777, -1.112, 7.464], [-1.93, 5.551, 7.464], [-1.93, 3.33, 8.237], [-3.854, -0.002, 8.238], [-5.777, 3.33, 8.237], [-1.938, 3.33, 10.581], [-3.861, -0.002, 10.581], [-0.014, -0.001, 10.581], [-0.014, 4.439, 11.484], [-1.938, 1.108, 11.484], [-3.861, -2.224, 11.484], [-3.86, -0.007, 13.587], [-1.937, 3.324, 13.587], [-0.014, 6.655, 13.587], [-0.012, 2.217, 14.244], [-3.859, 2.217, 14.244], [-1.936, -1.114, 14.244], [-1.941, 3.325, 15.818], [-3.865, -0.006, 15.818], [-0.018, -0.006, 15.818], [-3.864, 2.212, 16.516], [-0.018, 2.212, 16.516], [-1.941, 5.543, 16.516], [-0.018, 4.435, 17.257], [-3.865, -2.227, 17.257], [-1.942, 1.104, 17.257], [-3.869, 2.215, 18.789], [-1.946, -1.116, 18.789], [-0.022, 2.215, 18.789], [-0.023, 4.433, 19.511], [-3.869, 4.433, 19.511], [-1.946, 1.102, 19.511], [-1.947, 3.325, 20.236], [-0.024, -0.006, 20.236], [-3.87, -0.006, 20.236], [-0.027, 4.437, 21.769], [-3.874, -2.226, 21.769], [-1.951, 1.105, 21.769]]}, "structure_relaxed_in_r2scan": {"lattice_angstrom": [[0.0, 6.662, 0.0], [-5.77, -3.331, 0.0], [-1.935, -1.128, 38.751]], "species": ["Er", "Er", "Er", "H", "H", "H", "H", "H", "H", "Er", "Er", "Er", "Si", "Si", "Si", "Si", "Si", "Si", "Si", "Si", "Si", "Si", "Si", "Si", "Si", "Si", "Si", "Si", "Si", "Si", "Si", "Si", "Si", "Si", "Si", "Si", "Si", "Si", "Si", "Si", "Si", "Si", "Si", "Si", "Si", "Si", "Si", "Si", "Si", "Si", "Si", "Si", "Si", "Si", "Si", "Si", "Si", "Si", "Si", "Si", "Er", "Er", "Er", "H", "H", "H", "H", "H", "H", "Er", "Er", "Er", "H", "H", "H", "H", "H", "H", "Er", "Er", "Er", "H", "H", "H", "H", "H", "H"], "cartesian_positions_angstrom": [[-3.84, 4.444, -16.414], [-1.916, 1.113, -16.414], [-5.763, 1.113, -16.414], [-5.764, 3.334, -15.776], [-3.84, 0.003, -15.776], [-1.917, 3.334, -15.776], [-5.758, 1.11, -14.177], [-3.835, 4.441, -14.177], [-1.912, 1.11, -14.177], [-5.755, 3.328, -13.595], [-3.832, -0.003, -13.595], [-1.909, 3.328, -13.595], [-5.756, -1.112, -11.52], [-3.833, 2.219, -11.52], [-1.91, 5.55, -11.52], [-5.752, 3.326, -10.601], [-3.829, -0.005, -10.601], [-1.905, 3.326, -10.601], [-5.768, 3.334, -8.253], [-3.845, 0.003, -8.253], [-1.922, 3.334, -8.253], [-3.84, 4.441, -7.469], [-1.917, 1.11, -7.469], [-5.763, 1.11, -7.469], [-1.923, 1.11, -5.104], [-3.846, -2.221, -5.104], [0.0, 4.442, -5.104], [0.0, 2.221, -4.318], [-1.923, -1.11, -4.318], [-3.846, 2.221, -4.318], [0.0, 2.221, -1.963], [-1.923, -1.11, -1.963], [-3.846, 2.221, -1.963], [-3.846, 0.0, -1.178], [0.0, 6.662, -1.178], [-1.923, 3.331, -1.178], [-3.846, 0.0, 1.178], [0.0, 6.662, 1.178], [-1.923, 3.331, 1.178], [-1.923, 1.11, 1.963], [-3.846, -2.221, 1.963], [0.0, 4.442, 1.963], [-1.923, 1.11, 4.318], [-3.846, -2.221, 4.318], [0.0, 4.442, 4.318], [0.0, 2.221, 5.104], [-1.923, -1.11, 5.104], [-3.846, 2.221, 5.104], [-3.856, 2.222, 7.475], [-5.779, -1.109, 7.475], [-1.932, 5.553, 7.475], [-1.928, 3.329, 8.268], [-3.851, -0.002, 8.268], [-5.775, 3.329, 8.268], [-1.946, 3.335, 10.623], [-3.869, 0.004, 10.623], [-0.023, 0.004, 10.623], [-0.018, 4.443, 11.547], [-1.942, 1.112, 11.547], [-3.865, -2.22, 11.547], [-3.869, 0.001, 13.638], [-1.946, 3.332, 13.638], [-0.022, 6.663, 13.639], [-0.019, 2.219, 14.229], [-3.865, 2.219, 14.229], [-1.942, -1.112, 14.228], [-1.942, 3.328, 15.825], [-3.866, -0.003, 15.825], [-0.019, -0.003, 15.825], [-3.867, 2.217, 16.477], [-0.02, 2.217, 16.477], [-1.944, 5.548, 16.477], [-0.026, 4.441, 17.205], [-3.873, -2.222, 17.205], [-1.95, 1.11, 17.205], [-3.865, 2.214, 18.72], [-1.942, -1.117, 18.72], [-0.018, 2.214, 18.72], [-0.015, 4.433, 19.415], [-3.861, 4.432, 19.415], [-1.938, 1.101, 19.415], [-1.936, 3.321, 20.113], [-0.012, -0.01, 20.113], [-3.859, -0.01, 20.113], [-0.003, 4.425, 21.629], [-3.849, -2.237, 21.629], [-1.926, 1.094, 21.629]]}}, {"contact_face": "(111)", "contact_strains_percent": [6.7, 6.7], "area_angstrom2": 38.4, "formula": "H30Er15Si48", "electron_barrier_eV": 0.34, "hole_barrier_eV": 0.78, "interface_energy_J_per_m2": 0.33, "k_mesh": [6, 6, 1], "largest_force_eV_per_angstrom": 0.041, "relaxation_settled": true, "thickest_mixed_layer_angstrom": 0.0, "contact_atoms": 45, "contact_atoms_over_3.6_angstrom_from_the_semiconductors": 27, "structure_from_the_learned_potential": {"lattice_angstrom": [[0.0, 6.662, 0.0], [-5.77, -3.331, 0.0], [-1.92, 1.115, 39.614]], "species": ["H", "H", "H", "H", "H", "H", "Er", "Er", "Er", "H", "H", "H", "Si", "Si", "Si", "Si", "Si", "Si", "Si", "Si", "Si", "Si", "Si", "Si", "Si", "Si", "Si", "Si", "Si", "Si", "Si", "Si", "Si", "Si", "Si", "Si", "Si", "Si", "Si", "Si", "Si", "Si", "Si", "Si", "Si", "Si", "Si", "Si", "Si", "Si", "Si", "Si", "Si", "Si", "Si", "Si", "Si", "Si", "Si", "Si", "H", "H", "H", "Er", "Er", "Er", "H", "H", "H", "H", "H", "H", "Er", "Er", "Er", "H", "H", "H", "H", "H", "H", "Er", "Er", "Er", "H", "H", "H", "H", "H", "H", "Er", "Er", "Er"], "cartesian_positions_angstrom": [[-5.77, 3.332, -16.067], [-1.924, 3.332, -16.068], [-3.847, 0.001, -16.068], [-5.767, -1.107, -14.66], [-3.846, 2.224, -14.66], [-1.922, 5.554, -14.66], [-5.765, 3.333, -13.708], [-1.918, 3.334, -13.709], [-3.842, 0.002, -13.709], [-1.917, 1.114, -13.621], [-3.84, 4.445, -13.62], [-5.763, 1.114, -13.62], [-1.911, 5.553, -11.458], [-3.835, 2.222, -11.458], [-5.758, -1.109, -11.458], [-5.758, 3.333, -10.595], [-1.912, 3.333, -10.595], [-3.835, 0.002, -10.596], [-5.763, 3.333, -8.245], [-1.917, 3.333, -8.246], [-3.841, 0.002, -8.246], [-1.918, 1.112, -7.464], [-3.84, 4.443, -7.464], [-5.764, 1.112, -7.464], [-1.923, 1.11, -5.104], [-3.846, -2.221, -5.104], [0.0, 4.442, -5.104], [0.0, 2.221, -4.318], [-1.923, -1.11, -4.318], [-3.846, 2.221, -4.318], [0.0, 2.221, -1.963], [-1.923, -1.11, -1.963], [-3.846, 2.221, -1.963], [-3.846, 0.0, -1.178], [0.0, 6.662, -1.178], [-1.923, 3.331, -1.178], [-3.846, 0.0, 1.178], [0.0, 6.662, 1.178], [-1.923, 3.331, 1.178], [-1.923, 1.11, 1.963], [-3.846, -2.221, 1.963], [0.0, 4.442, 1.963], [-1.923, 1.11, 4.318], [-3.846, -2.221, 4.318], [0.0, 4.442, 4.318], [0.0, 2.221, 5.104], [-1.923, -1.11, 5.104], [-3.846, 2.221, 5.104], [-3.852, 2.219, 7.463], [-5.775, -1.112, 7.462], [-1.929, 5.55, 7.463], [-3.852, -0.002, 8.242], [-5.776, 3.329, 8.242], [-1.929, 3.329, 8.242], [-3.862, -0.002, 10.592], [-0.015, -0.003, 10.592], [-1.939, 3.328, 10.592], [-0.015, 4.438, 11.454], [-1.938, 1.106, 11.454], [-3.862, 4.438, 11.454], [-3.861, 2.219, 13.622], [-1.938, -1.112, 13.623], [-0.014, 2.219, 13.623], [-3.86, -0.004, 13.706], [-0.014, 6.658, 13.706], [-1.937, 3.327, 13.706], [-3.864, -2.221, 14.66], [-1.941, 1.11, 14.66], [-0.018, 4.441, 14.66], [-3.858, 0.002, 16.068], [-0.012, 0.002, 16.068], [-1.935, 3.333, 16.068], [-1.933, 1.11, 16.843], [-3.856, 4.441, 16.843], [-5.779, 1.11, 16.843], [-3.857, 2.223, 17.529], [-0.01, 2.223, 17.529], [-1.934, -1.108, 17.529], [-1.929, 1.114, 19.095], [-3.852, -2.217, 19.095], [-0.006, 4.446, 19.095], [-3.849, 2.222, 19.808], [-5.772, -1.11, 19.808], [-1.926, 5.553, 19.808], [-0.005, 0.004, 20.522], [-1.928, 3.335, 20.522], [-3.852, 0.004, 20.522], [-3.845, 2.225, 22.089], [0.002, 2.225, 22.089], [-1.922, -1.106, 22.089], [-5.765, 3.333, 22.771], [-1.918, 3.333, 22.771], [-3.841, 0.002, 22.771]]}, "structure_relaxed_in_r2scan": {"lattice_angstrom": [[0.0, 6.662, 0.0], [-5.77, -3.331, 0.0], [-1.965, 1.131, 39.264]], "species": ["H", "H", "H", "H", "H", "H", "Er", "Er", "Er", "H", "H", "H", "Si", "Si", "Si", "Si", "Si", "Si", "Si", "Si", "Si", "Si", "Si", "Si", "Si", "Si", "Si", "Si", "Si", "Si", "Si", "Si", "Si", "Si", "Si", "Si", "Si", "Si", "Si", "Si", "Si", "Si", "Si", "Si", "Si", "Si", "Si", "Si", "Si", "Si", "Si", "Si", "Si", "Si", "Si", "Si", "Si", "Si", "Si", "Si", "H", "H", "H", "Er", "Er", "Er", "H", "H", "H", "H", "H", "H", "Er", "Er", "Er", "H", "H", "H", "H", "H", "H", "Er", "Er", "Er", "H", "H", "H", "H", "H", "H", "Er", "Er", "Er"], "cartesian_positions_angstrom": [[-5.763, 3.332, -15.948], [-1.917, 3.332, -15.948], [-3.84, 0.001, -15.948], [-5.767, -1.107, -14.558], [-3.844, 2.224, -14.558], [-1.921, 5.555, -14.558], [-5.769, 3.336, -13.668], [-1.923, 3.336, -13.668], [-3.846, 0.005, -13.668], [-1.919, 1.113, -13.628], [-3.842, 4.444, -13.627], [-5.766, 1.113, -13.627], [-1.924, 5.557, -11.489], [-3.847, 2.226, -11.489], [-5.77, -1.106, -11.489], [-5.761, 3.331, -10.6], [-1.915, 3.331, -10.6], [-3.838, -0.0, -10.6], [-5.769, 3.334, -8.25], [-1.923, 3.334, -8.25], [-3.846, 0.003, -8.25], [-1.917, 1.11, -7.466], [-3.84, 4.441, -7.466], [-5.764, 1.11, -7.466], [-1.923, 1.11, -5.104], [-3.846, -2.221, -5.104], [0.0, 4.442, -5.104], [0.0, 2.221, -4.318], [-1.923, -1.11, -4.318], [-3.846, 2.221, -4.318], [0.0, 2.221, -1.963], [-1.923, -1.11, -1.963], [-3.846, 2.221, -1.963], [-3.846, 0.0, -1.178], [0.0, 6.662, -1.178], [-1.923, 3.331, -1.178], [-3.846, 0.0, 1.178], [0.0, 6.662, 1.178], [-1.923, 3.331, 1.178], [-1.923, 1.11, 1.963], [-3.846, -2.221, 1.963], [0.0, 4.442, 1.963], [-1.923, 1.11, 4.318], [-3.846, -2.221, 4.318], [0.0, 4.442, 4.318], [0.0, 2.221, 5.104], [-1.923, -1.11, 5.104], [-3.846, 2.221, 5.104], [-3.85, 2.223, 7.477], [-5.772, -1.11, 7.477], [-1.928, 5.553, 7.477], [-3.844, -0.001, 8.269], [-5.768, 3.328, 8.269], [-1.92, 3.328, 8.269], [-3.853, 0.002, 10.63], [-0.006, 0.002, 10.63], [-1.929, 3.333, 10.63], [0.003, 4.438, 11.525], [-1.921, 1.107, 11.525], [-3.844, 4.438, 11.525], [-3.847, 2.219, 13.679], [-1.924, -1.112, 13.679], [-0.0, 2.219, 13.679], [-3.843, -0.005, 13.723], [0.004, 6.658, 13.723], [-1.92, 3.327, 13.723], [-3.843, -2.224, 14.628], [-1.92, 1.107, 14.628], [0.003, 4.438, 14.628], [-3.844, -0.003, 16.018], [0.002, -0.003, 16.018], [-1.921, 3.328, 16.018], [-1.92, 1.108, 16.821], [-3.843, 4.439, 16.821], [-5.767, 1.108, 16.821], [-3.853, 2.224, 17.415], [-0.006, 2.224, 17.415], [-1.929, -1.108, 17.415], [-1.941, 1.121, 19.003], [-3.865, -2.21, 19.003], [-0.018, 4.452, 19.003], [-3.86, 2.229, 19.679], [-5.783, -1.102, 19.679], [-1.936, 5.56, 19.679], [-0.008, 0.005, 20.354], [-1.931, 3.336, 20.354], [-3.854, 0.005, 20.354], [-3.869, 2.235, 21.946], [-0.023, 2.235, 21.946], [-1.946, -1.096, 21.946], [-5.803, 3.352, 22.527], [-1.956, 3.352, 22.527], [-3.88, 0.02, 22.527]]}}], "notes_on_the_results": {"notes": ["at electron barriers under 0.11 eV the Fermi level is inside r²SCAN's own conduction band, whose electrons may hold the barrier up", "the search could add or remove atoms at the chemical potentials given, as if from a reservoir, and the interface energy includes what that gained; had the two crystals been their only source, with pure elements left over, the same cells would give 0.67 J/m², or less if those elements reacted in turn"]}, "run_times": ["structure search with the learned potential PET-MAD, 5 runs (87 to 246 atoms): 582 to 1,551 s each on 16 vCPUs (AMD EPYC).", "r²SCAN relaxation in our DFT code, 2 runs (87 to 93 atoms): 38 to 45 s each on 16 vCPUs (AMD EPYC, Intel Xeon).", "r²SCAN single point in our DFT code (87 atoms): 290 s on 16 vCPUs (Intel Xeon).", "r²SCAN single point in our DFT code (93 atoms): 217 s on 16 vCPUs (Intel Xeon)."]}